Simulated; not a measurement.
{"formula": "SrInSnH", "space_group": "P3m1", "property": "Bader charges", "method": {"name": "r²SCAN+rVV10, with Bader's analysis of the density", "program": "our DFT code", "known_error": "In our tests on over 100 crystals, our DFT code's and VASP's mean charges of an element differed by 0.01 e in the median, and by about 0.3 e at most, in perchlorates, where our DFT code's match a calculation with all the electrons."}, "notes": ["A Bader charge is not an oxidation state: in a salt it's usually smaller, and in an alloy it also counts how the atoms share the space.", "Our own script averages the atoms' charges, and gives any maximum of the density on a bond between two like atoms of a non-metal or metalloid to those atoms.", "The values leave out spin–orbit coupling.", "The remaining notes are on the crystal's structure and ground state.", "With spin–orbit coupling a gap in r²SCAN+rVV10 is usually too narrow, so it needn't be nearer the real one than the gap without."], "caution": "The crystal's structure or ground state is in some doubt; see the notes after the results.", "structure": {"cell": {"a": 4.653, "c": 5.185}, "sites": [["Sr", "1a", 0, 0, 0], ["In", "1b", "1/3", "2/3", 0.4262], ["Sn", "1c", "2/3", "1/3", 0.5816], ["H", "1b", "1/3", "2/3", 0.0571]], "relaxed_in": "r²SCAN+rVV10", "starting_structure": "a calculated one, made by putting other elements into a structure from the Materials Project or the Crystallography Open Database and relaxing it with the learned potential PET-OMat"}, "values": {"mean_charges_e": {"Sr": 1.44, "In": 0.05, "Sn": -0.92, "H": -0.58}, "mean_basin_volumes_Å3": {"Sr": 21.0, "In": 26.6, "Sn": 39.1, "H": 10.5}}, "ground_state": {"method": "r²SCAN+rVV10", "program": "our DFT code", "energy_above_hull_meV_per_atom": 0, "magnetic_order": "none"}, "notes_on_the_results": {"notes": ["The remaining notes are on the crystal's structure and ground state.", "At its size, the gap in r²SCAN+rVV10 is typically 20 to 40% too narrow, by our tests, and can be under half the real one."]}, "run_times": {"this_property": ["Our DFT code, r²SCAN+rVV10 single point with Bader charges (4 atoms, 448 k-points): 14 s on 4 vCPUs (Intel Xeon)."]}}